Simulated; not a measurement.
{"formula": "RbYCl4", "space_group": "C2/c", "property": "relaxed structure and formation energy", "method": {"name": "r²SCAN+rVV10", "program": "dft"}, "notes": ["The hull is built from a list of measured and predicted phases of these elements, in the same method. Most of those were relaxed by a learned potential and then loosely by DFT, which in a few left the potential's cell as it was.", "In our tests the cohesive energies of 22 transition metals missed by 0.4 eV per atom on average, and a compound carries its elements' errors in proportion.", "A label such as Cl1 counts that element's sites, in the structure's order.", "The formation energy is relative to bcc Rb, hcp Y (ferromagnetic in r²SCAN+rVV10, unlike the real metal; the moments lower that metal by about 40 meV per Y atom) and Cl₂ molecules.", "The gap of a halide in r²SCAN+rVV10 is typically 25 to 35% too narrow, by our tests."], "values": {"formation_energy_eV_per_atom": -2.577, "energy_above_hull_meV_per_atom": 52, "cohesive_energy_eV_per_atom": 4.31, "band_gap_eV": 5.02, "gap_is_direct": true, "least_direct_gap_eV": 5.02, "density_g_per_cm3": 2.79, "volume_Å3_per_atom": 31.38, "magnetic_order": "none", "dimensions_of_bonding": 3, "is_polar": false, "nearest_neighbours_Å": {"Y–Cl": 2.53, "Rb–Cl": 3.19}, "neighbours": {"Rb": "8 Cl at 3.19 to 3.64 Å", "Y": "6 Cl (2 at 2.53, 2 at 2.67 and 2 at 2.78 Å) [YCl₆ octahedron, angles 79 to 107°]", "Cl1": "1 Y at 2.53 Å and 2 Rb at 3.19 and 3.26 Å", "Cl2": "2 Y at 2.67 and 2.78 Å (101° apart) and 2 Rb at 3.33 and 3.64 Å"}, "lowest_mixture_of_other_formulas": [{"formula": "RbY2Cl7", "space_group": "Pnma", "share_of_atoms": 0.556, "formation_energy_eV_per_atom": -2.672, "structure_is_from": "the Materials Project"}, {"formula": "Rb2YCl5", "space_group": "Pnma", "share_of_atoms": 0.444, "formation_energy_eV_per_atom": -2.575, "structure_is_from": "Alexandria"}], "energy_above_that_mixture_meV_per_atom": 52}, "structure": {"cell": {"a": 9.487, "b": 14.376, "c": 6.738, "beta": 124.96}, "sites": [["Rb", "4e", 0, 0.1343, 0.25], ["Y", "4e", 0, 0.588, 0.25], ["Cl", "8f", 0.1593, 0.2891, 0.6818], ["Cl", "8f", 0.2068, 0.461, 0.2162]], "relaxed_in": "r²SCAN+rVV10", "before_relaxation": {"source": "a calculated one from the Alexandria database", "space_group": "C2/c", "cell": {"a": 9.944, "b": 15.422, "c": 6.784, "beta": 125.06}, "sites": [["Rb", "4e", 0, 0.1544, 0.25], ["Y", "4e", 0, 0.5808, 0.25], ["Cl", "8f", 0.1589, 0.3035, 0.6925], ["Cl", "8f", 0.1962, 0.4585, 0.2205]]}}, "notes_on_the_results": {"notes": ["DFT reaches this structure both by itself and after a learned potential has taken the relaxation's first steps. No distortion of lower symmetry was looked for, except any that an order of spins or orbitals brings, so the crystal may be unstable against one.", "Through its 6 Cl, Y shares edges with 2 Y. That count leaves out Rb.", "Another structure of this formula, one built by analogy with a form of NaYCl₄, in space group P-1, lies 33 meV per atom below the crystal. That structure has a formation energy of −2.611 eV per atom and 27.9 Å³ per atom, and is listed with 12 atoms in its primitive cell. On its own mesh of k-points, that structure's gap is 5.0 eV in r²SCAN+rVV10.", "No moments survive from a start with parallel spins.", "The band gap is direct, at the zone-boundary point k = (0, 1, 0). Here k is in the reciprocal axes of the conventional cell."], "on_the_method": {"known_error": "On compounds with a large volume per atom in our tests, it missed measured formation enthalpies by 0.06 eV per atom and volumes by 1.7% on average. Its competing phases and elements may have used any of our builds. Put on one zero, their energies agreed within 0.13 meV per atom in nine of ten, but about one magnetic run in fifty ended in another state."}}, "run_times": {"relaxation_and_ground_state": ["The learned potential PET-MAD, first guess at the structure, which DFT may not use (12 atoms): 23 s on 4 vCPUs (AMD EPYC).", "r²SCAN+rVV10 single point, 2 runs (12 atoms, 24 k-points, spin-polarised): 9 to 11 s each on 4 vCPUs (AMD EPYC).", "r²SCAN+rVV10 single point (12 atoms, 120 k-points): 4 s on 16 vCPUs (AMD EPYC).", "r²SCAN+rVV10 relaxation, 3 runs (12 atoms): from 6 s (3×3×3 k-mesh, 2 steps) to 11 s (16 k-points, 6 steps) on 16 vCPUs (Intel Xeon), summing to 27 s.", "r²SCAN+rVV10 single point with band energies, 2 runs (12 atoms, 36 k-points): 8 s (bands at 78 k-points) and 8 s (bands at 26 k-points) on 16 vCPUs (Intel Xeon).", "r²SCAN+rVV10 single point with band energies (12 atoms, 36 k-points, bands at 19 k-points): 12 s on 4 vCPUs (AMD EPYC).", "Together these used 16 vCPU-minutes."]}}